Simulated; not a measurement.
{"formula": "MgHfPt2", "space_group": "Cmcm", "property": "relaxed structure and formation energy", "method": {"name": "r²SCAN", "program": "our DFT code", "known_error": "On alloys and other crystals with few anions or none in our tests, it missed measured formation enthalpies by 0.05 eV per atom and volumes by 1.5% on average. Its competing phases and elements may have used any of our builds. Put on one zero, their energies agreed within 0.13 meV per atom in nine of ten, but about one magnetic run in fifty ended in another state."}, "notes": ["A learned potential took the relaxation's first steps, and DFT finished it. No distortion of lower symmetry was looked for, except any that an order of spins or orbitals brings, so the crystal may be unstable against one.", "The values with spin–orbit coupling rest on a further run, with no atom moved. All the others leave it out. In our tests on six compounds, our DFT code and VASP differed by 0.01 eV per atom on average in the coupling's effect on the formation energy.", "The hull is built from a list of measured and predicted phases of these elements, in the same method. Most of those were relaxed by a learned potential and then loosely by DFT, which in a few left the potential's cell as it was.", "In our tests the cohesive energies of 22 transition metals missed by 0.4 eV per atom on average, and a compound carries its elements' errors in proportion.", "The states at the Fermi level are averaged over about 0.1 eV.", "The formation energy is relative to hcp Mg, hcp Hf and fcc Pt."], "values": {"formation_energy_eV_per_atom": -1.039, "energy_above_hull_meV_per_atom": 28, "cohesive_energy_eV_per_atom": 5.9, "band_gap_eV": 0.0, "states_at_fermi_level_per_eV_per_atom": 0.49, "unenhanced_sommerfeld_coefficient_mJ_per_K2_per_mol_of_atoms": 1.16, "density_g_per_cm3": 14.23, "volume_Å3_per_atom": 17.3, "magnetic_order": "none", "formation_energy_with_spin_orbit_eV_per_atom": -1.015, "band_gap_with_spin_orbit_eV": 0.0, "states_at_fermi_level_with_spin_orbit_per_eV_per_atom": 0.49, "dimensions_of_bonding": 3, "is_polar": false, "nearest_neighbours_Å": {"Hf–Pt": 2.76, "Mg–Pt": 2.8}, "neighbours": {"Mg": "8 Pt (2 at 2.80, 2 at 2.81 and 4 at 2.96 Å), 2 Mg at 3.01 Å and 2 Hf at 3.24 Å", "Hf": "8 Pt (4 at 2.76, 2 at 2.79 and 2 at 2.82 Å), 4 Mg (2 at 3.24 and 2 at 3.36 Å) and 2 Hf at 3.38 Å", "Pt": "4 Hf (2 at 2.76, 1 at 2.79 and 1 at 2.82 Å), 4 Mg (1 at 2.80, 1 at 2.81 and 2 at 2.96 Å) and 5 Pt (1 at 3.01, 2 at 3.19 and 2 at 3.26 Å)"}, "lowest_mixture_of_other_formulas": [{"formula": "HfPt", "space_group": "Cmcm", "share_of_atoms": 0.5, "formation_energy_eV_per_atom": -1.221, "structure_is_from": "the Materials Project"}, {"formula": "MgPt", "space_group": "P4/mmm", "share_of_atoms": 0.5, "formation_energy_eV_per_atom": -0.912, "structure_is_by_analogy": true}], "energy_above_that_mixture_meV_per_atom": 28}, "structure": {"cell": {"a": 6.705, "b": 8.951, "c": 4.613}, "sites": [["Mg", "4c", 0, 0.108, 0.25], ["Hf", "4c", 0, 0.6381, 0.25], ["Pt", "8g", 0.2246, 0.3717, 0.25]], "relaxed_in": "r²SCAN", "before_relaxation": {"source": "a calculated one from the Alexandria database", "space_group": "Cmcm", "cell": {"a": 6.73, "b": 9.018, "c": 4.637}, "sites": [["Mg", "4c", 0, 0.1083, 0.25], ["Hf", "4c", 0, 0.6374, 0.25], ["Pt", "8g", 0.225, 0.3711, 0.25]]}}, "notes_on_the_results": {"notes": ["Another structure of this formula, one from the Materials Project in space group Fm-3m, lies 18 meV per atom below the crystal. That structure has a formation energy of −1.057 eV per atom and 17.1 Å³ per atom, and is listed with 4 atoms in its primitive cell. On its own mesh of k-points, that structure's gap is zero in r²SCAN.", "No lower state came from starting with parallel spins."]}, "run_times": {"relaxation_and_ground_state": ["The learned potential PET-MAD, first guess at the structure, which DFT may not use (8 atoms): 14 s on 4 vCPUs (AMD EPYC).", "Our DFT code, r²SCAN single point, 5 runs (8 atoms): from 9 s (240 k-points, light settings) to 19 s (648 k-points) on 4 vCPUs (AMD EPYC), summing to 72 s.", "Our DFT code, r²SCAN relaxation (8 atoms, 288 k-points, 6 steps): 10 s on 16 vCPUs (AMD EPYC).", "Our DFT code, r²SCAN single point with band energies (8 atoms, 336 k-points, bands at 260 k-points): 13 s on 16 vCPUs (AMD EPYC).", "Our DFT code, r²SCAN single point with density of states (8 atoms, 216 k-points, 1,728-point k-mesh for the density of states): 9 s on 16 vCPUs (AMD EPYC).", "Our DFT code, r²SCAN+SOC single point with density of states (8 atoms, 216 k-points, 1,728-point k-mesh for the density of states): 38 s on 16 vCPUs (AMD EPYC).", "Together these used 24 vCPU-minutes."]}}